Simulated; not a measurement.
{"formula": "BiAuO2", "space_group": "P6_3/mmc", "property": "effective masses", "method": {"name": "r²SCAN without spin–orbit coupling or phonons, as the bare bands' conductivity masses, averaged over each edge's carriers at 300 K", "program": "The DFT code and BoltzTraP2 26.3.1", "known_error": "Without spin–orbit coupling, masses in compounds of Tl, Pb, Bi, Po or At can be far off, and in our tests on two lead chalcogenides were about four times the measured ones or more."}, "notes": ["A carrier's mass is the harmonic mean over directions.", "The distance to the next band is the least at one k-point, among the states within 0.1 eV of the edge.", "Spin–orbit coupling on its heavy atoms can change the masses markedly.", "The remaining notes are on the crystal's structure and ground state.", "With spin–orbit coupling a gap in r²SCAN is usually too narrow, so it needn't be nearer the real one than the gap without."], "caution": "The crystal's structure or ground state is in some doubt; see the notes after the results.", "values": {"electron_mass_mₑ": 0.46, "electron_masses_by_direction_mₑ": {"in the ab plane": 0.47, "along c": 0.45}, "electron_density_of_states_mass_mₑ": 0.46, "effective_density_of_conduction_states_at_300_K_per_cm3": 7.7e+18, "conduction_bottom_at": "Γ", "distance_to_the_next_conduction_band_eV": 0.78, "hole_mass_mₑ": 1.5, "hole_masses_by_direction_mₑ": {"in the ab plane": 2.4, "along c": 0.83}, "hole_density_of_states_mass_mₑ": 2.6, "effective_density_of_valence_states_at_300_K_per_cm3": 1.1e+20, "valence_top_at": "K", "distance_to_the_next_valence_band_eV": 0.53}, "structure": {"cell": {"a": 3.736, "c": 12.194}, "sites": [["Bi", "2a", 0, 0, 0], ["Au", "2c", "1/3", "2/3", 0.25], ["O", "4f", "1/3", "2/3", 0.085]], "relaxed_in": "r²SCAN", "starting_structure": "a calculated one from the Alexandria database"}, "ground_state": {"method": "r²SCAN", "program": "dft", "energy_above_hull_meV_per_atom": 140, "magnetic_order": "none"}, "notes_on_the_results": {"notes": ["The remaining notes are on the crystal's structure and ground state.", "Another structure of this formula, one from the Materials Project in space group P2_1/m, lies 92 meV per atom below the crystal.", "In our tests on compounds of Rh, Ir, Pd, Pt or Au with oxygen or a halogen, so narrow a gap in r²SCAN was typically 45 to 65% narrower than HSE06's, which may itself be too wide."]}, "run_times": {"this_property": ["r²SCAN single point with band energies, 2 runs (8 atoms, 243 k-points): 12 s (bands at 48 k-points) and 15 s (bands at 75 k-points) on 4 vCPUs (Intel Xeon).", "r²SCAN single point with band energies, 4 runs (8 atoms, 243 k-points): from 5 s (bands at 188 k-points) to 8 s (bands at 320 k-points) on 16 vCPUs (Intel Xeon), summing to 25 s.", "BoltzTraP2, band interpolation and Boltzmann transport (8 atoms, 4 bands, 469 irreducible k-points): 31 s on 4 vCPUs (AMD EPYC).", "Together these used 11 vCPU-minutes."]}}